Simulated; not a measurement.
{"material": "amorphous SiO₂/largely crystalline HfO₂ with an oxide layer of 50% Be and 50% P, at 3.6×10¹⁴ cations/cm²", "family": "thinner and thicker dipole layers between amorphous silica and largely crystalline hafnia", "design": {"dopant": "P", "codopant": "Be", "share": 50, "cations": 4}, "added_cations_1e14_per_cm2": {"Be": 1.81, "P": 1.81}, "method": "Learned potentials made this structure. NEP89 quenched the two films, and PET-MAD relaxed them, and then, with every mass set to 25 u, melted the middle of the stack at 5000 K, held it at 3200 K for 4.5 ps, cooled it to 1400 K in 9 ps and then to 100 K, and relaxed it. r²SCAN at 500 eV (PAW, Γ point, dipole correction) then relaxed it for up to 12 steps, towards 0.12 eV/Å. Atoms tagged 0 stayed where the potentials put them, and those tagged 2 moved as one body. The undoped stacks' and crystalline oxides' values were calculated beforehand in the DFT code, with the same PAW files. A threshold shift is the vacuum step of a blank, which is the same stack with a layer of HfO₂, less this stack's. In trials with P alone, at eight cations a cell, no chain of bonds joined the silica to the hafnia in 3 of 16 cells. The shift of such a cell is that of two separate faces with the oxide between them, and not of a bonded gate stack. The blank's layer has as many cations as this one. What HSE06 adds to the blank is taken from a blank with eight. No cell was tested for whether bonds still join the silica to the hafnia.", "check_against_measurements": "At this dose the method failed its check. With La, Al and Y, mean shifts from the blank were 0.165 V off, where predicting no shift gives 0.166, though the three came out in the measured order. From the stack with no layer, which wasn't the check's zero, they were 0.05 V off. The measured values were interpolated or scaled from other doses, and the other elements and quantities are unchecked at this one. No measured shift was compared for Be. No measured shift was compared for P.", "limits": "There is no silicon channel, gate metal or fixed charge, and the layer was put at the interface by hand. The potentials have no explicit long-range electrostatics. PET-MAD's energies favour large dipoles more than r²SCAN's do, so it probably exaggerates differences between layers. The slab's free faces can set its gap. The melt's height is fixed by an assumed volume for each oxide, which the added thickness mostly repeats.", "note": "This is one small glass. Its step scatters from glass to glass by 0.6 to 1.2 V, depending on the layer, so only the mean of many is a prediction. A state's shares are as the DFT code divides it among the atoms, and another division would give other shares.", "zero_of_the_shifts": "The blank only adds HfO₂ to HfO₂, which should shift nothing, yet its vacuum step lies 0.21 ± 0.05 V from that of the stack with no layer, for an unknown cause. So the zero of these shifts is unsure by about that much, and those from the blank were mostly more negative than the measured ones. This layer's mean shift is negative from the blank and positive from the stack with no layer, so the calculation doesn't show which way it moves a threshold.", "threshold_shift_of_all_cells_V": {"mean": -0.17, "standard_error": 0.089, "cells": 127, "mean_from_the_stack_with_no_layer": 0.041}, "r2SCAN": {"vacuum_step_hafnia_less_silica_eV": -1.496, "slab_gap_eV": 4.321, "highest_filled_state_shares": {"O": 0.94, "Si": 0.0, "Hf": 0.05, "P": 0.0, "Be": 0.0}, "lowest_empty_state_shares": {"O": 0.39, "Si": 0.0, "Hf": 0.6, "P": 0.0, "Be": 0.0}, "threshold_shift_V": -0.373, "largest_force_left_eV_per_angstrom": 0.328, "dopants": {"Be": {"effective_coordination_number": 3.33, "oxygen_bond_angstrom": 1.602, "share_of_its_oxygens_on_Si": 0.43, "share_of_its_oxygens_on_Hf": 0.86}, "P": {"effective_coordination_number": 3.98, "oxygen_bond_angstrom": 1.538, "share_of_its_oxygens_on_Si": 0.0, "share_of_its_oxygens_on_Hf": 1.0}}, "Si_O_Si_bridges": 46, "oxygens_on_one_Si": 4, "O_O_bonds": 0}, "structure_from_the_learned_potentials": {"cell_angstrom": [10.5, 10.5, 28.0], "elements": "O O O O Si O O Si Si Si O O Si O O O O Si Si O O O O O Si Si O Si O O O O O Si Si Si O Si Si Si Si O O O O O O Si O O O O O O O O O O Si Si Si O O Si O O Si O O O Si O O O Hf O O Hf O O O Hf O O Hf O Hf Hf O O O O Hf Hf Hf O O O Hf Hf O O O O O O O Hf Hf Hf Hf O O Hf Hf O O O O Hf O O Hf Hf O Hf O Hf O O O Hf O O O O O O Hf O O O O O O O O P O O Be P O O Be", "tags": "01001011111001110110111010011010100000000111001001101010000100000110111021211212122221222112111221122222221111111222111112112112121212122222121111111111111", "positions_angstrom": [[6.782, 2.084, 7.601], [9.266, 8.211, 11.236], [2.41, 1.189, 8.398], [6.141, 0.869, 5.361], [1.321, 6.252, 12.042], [6.708, 7.78, 6.63], [4.597, 8.191, 11.619], [0.038, 0.822, 11.6], [10.141, 5.267, 9.857], [6.132, 8.663, 11.746], [2.157, 3.14, 11.589], [4.824, 8.987, 5.482], [7.979, 6.825, 7.048], [4.614, 1.918, 12.045], [4.693, 6.118, 10.039], [0.775, 6.233, 10.517], [10.348, 5.186, 8.283], [2.518, 0.276, 9.76], [8.362, 7.464, 10.042], [9.706, 1.882, 8.004], [1.475, 0.762, 10.871], [0.804, 7.572, 12.798], [8.684, 5.882, 10.275], [5.014, 4.557, 7.798], [5.233, 0.821, 11.066], [10.426, 5.354, 6.668], [1.465, 5.712, 6.216], [0.639, 3.516, 11.904], [2.161, 9.25, 9.397], [2.702, 5.34, 8.493], [10.316, 3.814, 10.533], [10.083, 3.88, 6.111], [10.439, 2.181, 12.493], [9.359, 0.531, 8.838], [7.016, 2.098, 5.988], [4.957, 0.007, 6.089], [5.346, 5.989, 5.54], [6.513, 0.741, 8.458], [1.21, 9.049, 8.121], [5.143, 7.518, 6.149], [9.977, 2.309, 6.457], [6.902, 8.047, 10.445], [9.311, 8.394, 14.189], [0.671, 4.909, 12.774], [9.336, 6.486, 6.172], [7.905, 10.429, 8.476], [3.992, 0.155, 10.325], [2.366, 6.455, 7.366], [0.948, 1.643, 6.122], [6.14, 10.267, 11.877], [6.181, 1.363, 9.896], [7.331, 5.355, 7.237], [10.388, 10.092, 12.61], [8.602, 1.874, 5.648], [4.15, 3.692, 10.21], [1.222, 7.476, 7.912], [6.362, 3.542, 5.588], [3.753, 7.246, 7.012], [2.174, 0.802, 6.802], [4.441, 6.565, 11.595], [5.979, 4.816, 6.518], [10.334, 9.829, 8.397], [5.356, 10.391, 7.687], [4.13, 4.898, 9.114], [1.809, 9.721, 6.774], [2.918, 6.204, 12.021], [3.744, 3.275, 11.744], [3.577, 0.885, 5.982], [9.422, 0.811, 10.425], [5.533, 6.034, 12.644], [10.0, 8.531, 12.692], [8.545, 7.534, 8.367], [7.622, 5.6, 20.812], [7.84, 4.603, 17.211], [2.37, 6.719, 21.109], [5.726, 9.802, 15.741], [9.372, 7.106, 18.925], [9.372, 1.468, 21.11], [5.765, 1.69, 18.984], [7.62, 8.126, 20.62], [6.144, 1.993, 14.513], [4.12, 4.135, 22.209], [4.112, 2.879, 20.626], [5.871, 8.092, 22.572], [2.37, 1.47, 21.11], [2.472, 4.214, 19.12], [5.872, 6.718, 21.104], [4.12, 9.384, 22.207], [2.373, 5.285, 22.639], [2.301, 7.046, 18.88], [10.063, 6.449, 15.945], [0.617, 8.126, 20.623], [8.252, 8.872, 18.626], [1.178, 10.242, 17.91], [4.444, 2.988, 14.812], [5.874, 5.284, 22.632], [0.619, 2.876, 20.628], [0.682, 8.516, 16.879], [4.11, 7.903, 18.47], [5.872, 1.468, 21.109], [9.371, 2.84, 22.58], [2.368, 8.092, 22.578], [5.871, 0.032, 22.635], [2.372, 0.034, 22.636], [4.12, 0.353, 20.817], [7.62, 2.876, 20.625], [6.368, 9.499, 18.452], [9.439, 4.559, 16.017], [5.23, 0.251, 17.373], [0.868, 3.179, 18.65], [5.902, 5.831, 16.948], [0.073, 4.764, 17.684], [6.703, 6.826, 15.252], [0.62, 9.381, 22.208], [7.621, 9.38, 22.206], [9.372, 0.031, 22.637], [0.989, 0.997, 16.381], [4.022, 3.983, 13.152], [5.639, 4.218, 18.42], [7.337, 8.962, 15.023], [8.482, 8.527, 16.632], [7.622, 0.351, 20.818], [4.012, 3.114, 18.47], [7.4, 2.989, 18.451], [9.37, 8.089, 22.575], [0.523, 6.761, 17.905], [2.073, 1.435, 18.938], [7.622, 4.134, 22.205], [5.835, 6.852, 18.891], [9.37, 5.283, 22.634], [2.526, 2.111, 14.676], [0.622, 4.132, 22.212], [9.347, 2.476, 18.763], [5.87, 2.843, 22.577], [4.933, 4.495, 15.867], [0.622, 0.349, 20.817], [0.623, 5.598, 20.819], [2.37, 2.843, 22.582], [9.373, 6.717, 21.106], [4.112, 8.128, 20.623], [9.811, 10.103, 18.631], [4.12, 5.602, 20.818], [8.317, 3.049, 15.03], [4.3, 6.974, 16.804], [2.156, 3.14, 16.934], [3.428, 9.759, 17.886], [0.326, 3.192, 15.35], [7.479, 1.799, 15.252], [4.358, 1.965, 16.771], [8.081, 0.464, 14.821], [9.836, 8.013, 15.748], [1.518, 2.345, 15.773], [6.784, 8.189, 13.167], [7.164, 1.684, 16.806], [6.259, 6.753, 13.741]]}, "structure_after_r2SCAN": {"cell_angstrom": [10.5, 10.5, 28.0], "elements": "O O O O Si O O Si Si Si O O Si O O O O Si Si O O O O O Si Si O Si O O O O O Si Si Si O Si Si Si Si O O O O O O Si O O O O O O O O O O Si Si Si O O Si O O Si O O O Si O O O Hf O O Hf O O O Hf O O Hf O Hf Hf O O O O Hf Hf Hf O O O Hf Hf O O O O O O O Hf Hf Hf Hf O O Hf Hf O O O O Hf O O Hf Hf O Hf O Hf O O O Hf O O O O O O Hf O O O O O O O O P O O Be P O O Be", "tags": "01001011111001110110111010011010100000000111001001101010000100000110111021211212122221222112111221122222221111111222111112112112121212122222121111111111111", "positions_angstrom": [[6.782, 2.084, 7.601], [9.32, 8.244, 11.117], [2.41, 1.189, 8.398], [6.141, 0.869, 5.361], [1.344, 6.199, 11.982], [6.708, 7.78, 6.63], [4.572, 8.135, 11.615], [0.104, 0.819, 11.559], [10.066, 5.258, 9.842], [6.092, 8.648, 11.671], [2.1, 3.251, 11.418], [4.824, 8.987, 5.482], [7.979, 6.825, 7.048], [4.494, 1.895, 11.994], [4.705, 6.162, 9.951], [0.744, 6.172, 10.487], [10.348, 5.186, 8.283], [2.548, 0.262, 9.741], [8.349, 7.49, 10.007], [9.706, 1.882, 8.004], [1.55, 0.808, 10.856], [0.916, 7.578, 12.67], [8.628, 5.905, 10.271], [5.014, 4.557, 7.798], [5.209, 0.813, 11.057], [10.426, 5.354, 6.668], [1.465, 5.712, 6.216], [0.585, 3.521, 11.838], [2.15, 9.244, 9.403], [2.702, 5.34, 8.493], [10.176, 3.806, 10.528], [10.083, 3.88, 6.111], [10.47, 2.166, 12.444], [9.359, 0.531, 8.838], [7.016, 2.098, 5.988], [4.957, 0.007, 6.089], [5.346, 5.989, 5.54], [6.513, 0.741, 8.458], [1.21, 9.049, 8.121], [5.143, 7.518, 6.149], [9.977, 2.309, 6.457], [6.894, 8.111, 10.363], [9.372, 8.317, 13.974], [0.634, 4.895, 12.756], [9.336, 6.486, 6.172], [7.905, 10.429, 8.476], [4.032, 0.095, 10.262], [2.366, 6.455, 7.366], [0.948, 1.643, 6.122], [6.073, 10.241, 11.9], [6.192, 1.35, 9.911], [7.331, 5.355, 7.237], [10.513, 10.067, 12.537], [8.602, 1.874, 5.648], [4.198, 3.724, 10.23], [1.222, 7.476, 7.912], [6.362, 3.542, 5.588], [3.753, 7.246, 7.012], [2.174, 0.802, 6.802], [4.449, 6.512, 11.523], [5.979, 4.816, 6.518], [10.334, 9.829, 8.397], [5.356, 10.391, 7.687], [4.13, 4.898, 9.114], [1.809, 9.721, 6.774], [2.934, 6.091, 11.921], [3.674, 3.291, 11.718], [3.577, 0.885, 5.982], [9.456, 0.799, 10.42], [5.551, 5.891, 12.501], [10.107, 8.519, 12.536], [8.545, 7.534, 8.367], [7.792, 5.387, 20.394], [8.014, 4.377, 16.802], [2.54, 6.506, 20.691], [5.788, 9.637, 15.469], [9.503, 6.889, 18.528], [9.542, 1.254, 20.692], [5.943, 1.485, 18.557], [7.79, 7.913, 20.202], [6.059, 1.974, 14.238], [4.29, 3.922, 21.791], [4.282, 2.666, 20.208], [6.041, 7.878, 22.154], [2.54, 1.257, 20.692], [2.675, 4.0, 18.623], [6.042, 6.504, 20.686], [4.29, 9.171, 21.789], [2.543, 5.072, 22.221], [2.442, 6.808, 18.471], [10.147, 6.297, 15.571], [0.787, 7.912, 20.205], [8.322, 8.649, 18.291], [1.226, 10.016, 17.644], [4.293, 2.751, 14.708], [6.044, 5.07, 22.214], [0.789, 2.663, 20.21], [0.741, 8.321, 16.552], [4.236, 7.667, 18.063], [6.042, 1.255, 20.691], [9.541, 2.627, 22.162], [2.538, 7.879, 22.16], [6.041, -0.181, 22.217], [2.542, -0.179, 22.218], [4.29, 0.14, 20.399], [7.79, 2.662, 20.207], [6.403, 9.24, 18.166], [9.537, 4.401, 15.545], [5.244, -0.005, 17.124], [1.056, 2.971, 18.203], [6.067, 5.59, 16.686], [0.214, 4.542, 17.217], [6.876, 6.517, 15.004], [0.79, 9.168, 21.79], [7.791, 9.167, 21.788], [9.542, -0.183, 22.219], [0.976, 0.697, 16.059], [3.891, 3.939, 13.172], [5.988, 4.055, 18.275], [7.431, 8.912, 14.744], [8.543, 8.375, 16.321], [7.792, 0.138, 20.4], [4.302, 3.045, 17.994], [7.619, 2.776, 18.06], [9.54, 7.876, 22.157], [0.644, 6.525, 17.5], [2.162, 1.199, 18.523], [7.792, 3.921, 21.787], [6.025, 6.647, 18.479], [9.54, 5.07, 22.216], [2.467, 1.716, 14.255], [0.792, 3.919, 21.794], [9.553, 2.241, 18.384], [6.04, 2.63, 22.159], [4.773, 4.089, 16.09], [0.792, 0.136, 20.399], [0.793, 5.385, 20.401], [2.54, 2.63, 22.164], [9.543, 6.504, 20.688], [4.282, 7.915, 20.205], [9.848, 9.9, 18.348], [4.29, 5.389, 20.4], [8.283, 2.992, 14.501], [4.489, 6.75, 16.406], [2.201, 2.876, 16.396], [3.48, 9.488, 17.557], [0.254, 2.834, 14.988], [7.472, 1.746, 14.822], [4.337, 1.619, 16.483], [8.018, 0.398, 14.328], [9.903, 7.865, 15.471], [1.469, 2.0, 15.361], [6.817, 8.05, 13.001], [7.316, 1.591, 16.378], [6.366, 6.581, 13.553]]}, "run_times": ["melt and quench of 2 cells with the learned potential PET-MAD, 64 runs (155 atoms): 3,953 to 5,178 s each on 4 vCPUs (AMD EPYC).", "r²SCAN relaxation, 128 runs (155 atoms): 99 to 904 s each on 16 vCPUs (AMD EPYC, Intel Xeon).", "HSE06 single point, 3 runs (155 atoms): 358 to 512 s each on 16 vCPUs (AMD EPYC)."]}